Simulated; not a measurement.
{"series": "H on the dangling bonds in a stack of SiO₂ on the polar faces of 4H-SiC", "what_changes": "the site", "about": "These values are gathered from the members' own records, and the series may have further members that aren't given here. A pair of members is compared in the methods that have both. The methods disagree on it if two put it in opposite orders, each by more than any stated margin, and it's otherwise too close to tell if one is within that margin. Signs are counted likewise. A percentage is null where the mean size is within the margin. Agreement between methods doesn't show that they're right.", "quantities": [{"quantity": "the binding energy against the free atoms or radicals, in eV, with the Fermi level at mid-gap in 4H-SiC", "methods_and_checks": ["Plane-wave PAW DFT, with waves that fade out about a cutoff of 510 eV and end at 561, the one k-point (¼, ¼, ¼) and 0.01 eV of Gaussian smearing. The meta-GGA r²SCAN and the screened hybrid HSE06 each relaxed all the atoms, at a fixed lattice. The learned potential PET-MAD proposed the forms. Each defect is in its lowest held charge, and a group such as OH is whole unless a note says otherwise. A layer's band edges are calculated apart, in the same functional on a k-mesh, and lined up by the potential at its inner atoms. They are the bulk material's, and lack a thin layer's confinement, though a monolayer's are those of the lone sheet. A crystal's have r²SCAN's shift from spin–orbit coupling, which nothing else has, and a glass's lie in the tails of its bands. Against 10 measured activation energies of H₂'s reaction with dangling bonds and of the H's loss, with zero-point terms, HSE06 was 0.35 eV off on average (16% of their size). That missed our marks, but beat predicting no change between like cases. The others' mean misses were: HISS 0.36 eV (17%), r²SCAN 0.39 eV (18%). At the Si and Ge of a channel, its barriers counted from H₂ in the gas were on average 0.33 eV too low (21%), and its energies to free an H atom 0.48 eV too high (18%). Some of the measured barriers count from H₂ dissolved in the oxide, which could move that first error by 0.1 eV (6%) either way. Those are all in Si, SiGe, SiC or SiO₂, and no other material's, passivant's or step's energy was checked. r²SCAN's anharmonic X–H stretches were on average 2.6% from 12 measured ones, some of them on free surfaces. That failed our check, as it did no better between like cases than predicting no change. Against 10 measured levels of dangling bonds at Si and SiC under SiO₂, HSE06 was 0.58 eV off on average (28% of the gap). That failed our check, as it did no better between like cases than predicting no change. On Si its +1/0 levels were on average 0.31 eV too low (28%), and its 0/−1 levels 0.13 eV too high (12%). On SiC those of a C adatom over a second-layer C, which may not be the measured centre, were 2.01 eV too high (62%). On the hollow site, which was tried afterwards, its +1/0 level was 0.43 eV too low (13%), and its 0/−1 level 0.92 eV too high (28%). Against 46 measured levels of main-group defects in bulk crystals, placed in the middle of such stacks' channels, HSE06 gave a value for 43, and was 0.13 eV off on average (7% of the gap). That missed our marks, but beat predicting no change between like cases. Against 24 measured levels of transition metals placed likewise, HSE06 was 0.18 eV off on average (13% of the gap). That passed our check. Against 9 measured levels in insulators, which are less surely assigned, HSE06 gave a value for 7, and was 0.54 eV off on average (8% of the insulator's calculated gap), mostly too low. That missed our marks, but beat predicting no change between like cases. Against 36 measured valence offsets at insulators, HSE06 was 0.73 eV off on average (36% of their size), mostly too low. That missed our marks, but beat predicting no change between like cases. HSE06's isotropic hyperfine couplings were a median of 22% from 9 measured ones. That missed our marks, but beat predicting no change between like cases. For SiO₂ on the polar faces of 4H-SiC, the HSE06 barrier for holes from 4H-SiC into amorphous SiO₂, at its (0001) face, is 0.64 eV (23%) under the median of 4 laboratories' measurements, which span 1.1 eV. For SiO₂ on the polar faces of 4H-SiC, the HSE06 barrier for electrons from the valence edge of 4H-SiC into amorphous SiO₂, at its (0001) face, is 0.72 eV (12%) under one laboratory's measurement."], "members": [{"member": "a dangling bond on C, backed by three Si (a C adatom over a second-layer C), at H182, 0.4 Å into the amorphous SiO₂ from interface 1, the Si face, (0001), of 4H-SiC under SiO₂", "note": "At mid-gap HSE06 has the charge +1 when bare, and 0 with the passivant. With the passivant: In HSE06's charge +2 every held start rebonded, so that the defect left the site at which it was made, or spread into the glass. A level to a charge that stayed includes that rearrangement, which needn't be undone when the carrier returns.", "HSE06": 3.74, "HISS": 3.68, "r²SCAN": 3.88}, {"member": "a dangling bond on C, backed by three Si, at H184, 0.9 Å into the 4H-SiC from interface 2, the C face, (000-1), of 4H-SiC under SiO₂", "HSE06": 4.43, "HISS": 4.45, "r²SCAN": 4.38}, {"member": "a dangling bond on C, backed by three Si, at H185, 1.0 Å into the 4H-SiC from interface 2, the C face, (000-1), of 4H-SiC under SiO₂", "HSE06": 4.45, "HISS": 4.47, "r²SCAN": 4.41}, {"member": "a dangling bond on C, backed by three Si, at H186, 0.9 Å into the 4H-SiC from interface 2, the C face, (000-1), of 4H-SiC under SiO₂", "HSE06": 4.34, "HISS": 4.37, "r²SCAN": 4.28}, {"member": "a dangling bond on C, backed by three Si, at H187, 0.9 Å into the 4H-SiC from interface 2, the C face, (000-1), of 4H-SiC under SiO₂", "HSE06": 4.46, "HISS": 4.48, "r²SCAN": 4.41}, {"member": "a dangling bond on O, backed by one Si, at H191, 3.3 Å into the amorphous SiO₂ from interface 1, the Si face, (0001), of 4H-SiC under SiO₂", "note": "At mid-gap HSE06 has the charge −1 when bare, and 0 with the passivant.", "HSE06": 5.06, "HISS": 5.28, "r²SCAN": 4.81}, {"member": "a dangling bond on Si, backed by three C, at H183, 0.8 Å into the 4H-SiC from interface 1, the Si face, (0001), of 4H-SiC under SiO₂", "note": "At mid-gap HSE06 has the charge +1 when bare, and 0 with the passivant.", "HSE06": 3.46, "HISS": 3.55, "r²SCAN": 3.64}, {"member": "a dangling bond on Si, backed by three O, at H189, 4.6 Å into the amorphous SiO₂ from interface 1, the Si face, (0001), of 4H-SiC under SiO₂", "note": "At mid-gap HSE06 has the charge +1 when bare, and 0 with the passivant.", "HSE06": 3.75, "HISS": 3.74, "r²SCAN": 4.06}], "agreement": {"margin": 0.05, "all methods": {"on_each_member's_sign": {"agree": 8, "disagree": 0}, "on_each_pair's_order": {"agree": 24, "disagree": 0, "too_close_to_tell": 4}}, "HISS against HSE06": {"on_each_member's_sign": {"agree": 8, "disagree": 0}, "on_each_pair's_order": {"agree": 24, "disagree": 0, "too_close_to_tell": 4}, "mean_difference": 0.0413, "mean_absolute_difference_as_percent_of_the_mean_size": 1.4, "mean_absolute_difference_in_changes_between_members_as_percent_of_their_mean_size": 14.7}, "r²SCAN against HSE06": {"on_each_member's_sign": {"agree": 8, "disagree": 0}, "on_each_pair's_order": {"agree": 24, "disagree": 0, "too_close_to_tell": 4}, "mean_difference": 0.0225, "mean_absolute_difference_as_percent_of_the_mean_size": 3.2, "mean_absolute_difference_in_changes_between_members_as_percent_of_their_mean_size": 33.5}}}, {"quantity": "the energy that passivation takes up, in eV, with atoms exchanged with their elements and the Fermi level at mid-gap in 4H-SiC", "methods_and_checks": ["Plane-wave PAW DFT, with waves that fade out about a cutoff of 510 eV and end at 561, the one k-point (¼, ¼, ¼) and 0.01 eV of Gaussian smearing. The meta-GGA r²SCAN and the screened hybrid HSE06 each relaxed all the atoms, at a fixed lattice. The learned potential PET-MAD proposed the forms. Each defect is in its lowest held charge, and a group such as OH is whole unless a note says otherwise. A layer's band edges are calculated apart, in the same functional on a k-mesh, and lined up by the potential at its inner atoms. They are the bulk material's, and lack a thin layer's confinement, though a monolayer's are those of the lone sheet. A crystal's have r²SCAN's shift from spin–orbit coupling, which nothing else has, and a glass's lie in the tails of its bands. Against 10 measured activation energies of H₂'s reaction with dangling bonds and of the H's loss, with zero-point terms, HSE06 was 0.35 eV off on average (16% of their size). That missed our marks, but beat predicting no change between like cases. The others' mean misses were: HISS 0.36 eV (17%), r²SCAN 0.39 eV (18%). At the Si and Ge of a channel, its barriers counted from H₂ in the gas were on average 0.33 eV too low (21%), and its energies to free an H atom 0.48 eV too high (18%). Some of the measured barriers count from H₂ dissolved in the oxide, which could move that first error by 0.1 eV (6%) either way. Those are all in Si, SiGe, SiC or SiO₂, and no other material's, passivant's or step's energy was checked. r²SCAN's anharmonic X–H stretches were on average 2.6% from 12 measured ones, some of them on free surfaces. That failed our check, as it did no better between like cases than predicting no change. Against 10 measured levels of dangling bonds at Si and SiC under SiO₂, HSE06 was 0.58 eV off on average (28% of the gap). That failed our check, as it did no better between like cases than predicting no change. On Si its +1/0 levels were on average 0.31 eV too low (28%), and its 0/−1 levels 0.13 eV too high (12%). On SiC those of a C adatom over a second-layer C, which may not be the measured centre, were 2.01 eV too high (62%). On the hollow site, which was tried afterwards, its +1/0 level was 0.43 eV too low (13%), and its 0/−1 level 0.92 eV too high (28%). Against 46 measured levels of main-group defects in bulk crystals, placed in the middle of such stacks' channels, HSE06 gave a value for 43, and was 0.13 eV off on average (7% of the gap). That missed our marks, but beat predicting no change between like cases. Against 24 measured levels of transition metals placed likewise, HSE06 was 0.18 eV off on average (13% of the gap). That passed our check. Against 9 measured levels in insulators, which are less surely assigned, HSE06 gave a value for 7, and was 0.54 eV off on average (8% of the insulator's calculated gap), mostly too low. That missed our marks, but beat predicting no change between like cases. Against 36 measured valence offsets at insulators, HSE06 was 0.73 eV off on average (36% of their size), mostly too low. That missed our marks, but beat predicting no change between like cases. HSE06's isotropic hyperfine couplings were a median of 22% from 9 measured ones. That missed our marks, but beat predicting no change between like cases. For SiO₂ on the polar faces of 4H-SiC, the HSE06 barrier for holes from 4H-SiC into amorphous SiO₂, at its (0001) face, is 0.64 eV (23%) under the median of 4 laboratories' measurements, which span 1.1 eV. For SiO₂ on the polar faces of 4H-SiC, the HSE06 barrier for electrons from the valence edge of 4H-SiC into amorphous SiO₂, at its (0001) face, is 0.72 eV (12%) under one laboratory's measurement."], "members": [{"member": "a dangling bond on C, backed by three Si (a C adatom over a second-layer C), at H182, 0.4 Å into the amorphous SiO₂ from interface 1, the Si face, (0001), of 4H-SiC under SiO₂", "note": "At mid-gap HSE06 has the charge +1 when bare, and 0 with the passivant. With the passivant: In HSE06's charge +2 every held start rebonded, so that the defect left the site at which it was made, or spread into the glass. A level to a charge that stayed includes that rearrangement, which needn't be undone when the carrier returns.", "HSE06": -1.47, "HISS": -1.42, "r²SCAN": -1.54}, {"member": "a dangling bond on C, backed by three Si, at H184, 0.9 Å into the 4H-SiC from interface 2, the C face, (000-1), of 4H-SiC under SiO₂", "HSE06": -2.16, "HISS": -2.18, "r²SCAN": -2.04}, {"member": "a dangling bond on C, backed by three Si, at H185, 1.0 Å into the 4H-SiC from interface 2, the C face, (000-1), of 4H-SiC under SiO₂", "HSE06": -2.19, "HISS": -2.21, "r²SCAN": -2.08}, {"member": "a dangling bond on C, backed by three Si, at H186, 0.9 Å into the 4H-SiC from interface 2, the C face, (000-1), of 4H-SiC under SiO₂", "HSE06": -2.07, "HISS": -2.11, "r²SCAN": -1.95}, {"member": "a dangling bond on C, backed by three Si, at H187, 0.9 Å into the 4H-SiC from interface 2, the C face, (000-1), of 4H-SiC under SiO₂", "HSE06": -2.19, "HISS": -2.21, "r²SCAN": -2.08}, {"member": "a dangling bond on O, backed by one Si, at H191, 3.3 Å into the amorphous SiO₂ from interface 1, the Si face, (0001), of 4H-SiC under SiO₂", "note": "At mid-gap HSE06 has the charge −1 when bare, and 0 with the passivant.", "HSE06": -2.79, "HISS": -3.01, "r²SCAN": -2.47}, {"member": "a dangling bond on Si, backed by three C, at H183, 0.8 Å into the 4H-SiC from interface 1, the Si face, (0001), of 4H-SiC under SiO₂", "note": "At mid-gap HSE06 has the charge +1 when bare, and 0 with the passivant.", "HSE06": -1.2, "HISS": -1.29, "r²SCAN": -1.31}, {"member": "a dangling bond on Si, backed by three O, at H189, 4.6 Å into the amorphous SiO₂ from interface 1, the Si face, (0001), of 4H-SiC under SiO₂", "note": "At mid-gap HSE06 has the charge +1 when bare, and 0 with the passivant.", "HSE06": -1.48, "HISS": -1.48, "r²SCAN": -1.73}], "agreement": {"margin": 0.05, "all methods": {"on_each_member's_sign": {"agree": 8, "disagree": 0}, "on_each_pair's_order": {"agree": 24, "disagree": 0, "too_close_to_tell": 4}}, "HISS against HSE06": {"on_each_member's_sign": {"agree": 8, "disagree": 0}, "on_each_pair's_order": {"agree": 24, "disagree": 0, "too_close_to_tell": 4}, "mean_difference": -0.045, "mean_absolute_difference_as_percent_of_the_mean_size": 3.0, "mean_absolute_difference_in_changes_between_members_as_percent_of_their_mean_size": 14.2}, "r²SCAN against HSE06": {"on_each_member's_sign": {"agree": 8, "disagree": 0}, "on_each_pair's_order": {"agree": 24, "disagree": 0, "too_close_to_tell": 4}, "mean_difference": 0.0437, "mean_absolute_difference_as_percent_of_the_mean_size": 7.8, "mean_absolute_difference_in_changes_between_members_as_percent_of_their_mean_size": 33.7}}}]}